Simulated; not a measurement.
{"material": "amorphous SiO₂/largely crystalline HfO₂ with an oxide layer of Y, at 10.9×10¹⁴ cations/cm²", "family": "thinner and thicker dipole layers between amorphous silica and largely crystalline hafnia", "design": {"dopant": "Y", "codopant": null, "share": 50, "cations": 12}, "added_cations_1e14_per_cm2": {"Y": 10.88}, "method": "Learned potentials made this structure. NEP89 quenched the two films, and PET-MAD relaxed them, and then, with every mass set to 25 u, melted the middle of the stack at 5000 K, held it at 3200 K for 4.5 ps, cooled it to 1400 K in 9 ps and then to 100 K, and relaxed it. r²SCAN at 500 eV (PAW, Γ point, dipole correction) then relaxed it for up to 12 steps, towards 0.12 eV/Å. Atoms tagged 0 stayed where the potentials put them, and those tagged 2 moved as one body. The undoped stacks' and crystalline oxides' values were calculated beforehand in the DFT code, with the same PAW files. A threshold shift is the vacuum step of a blank, which is the same stack with a layer of HfO₂, less this stack's. The blank's layer has as many cations as this one. What HSE06 adds to the blank is taken from a blank with eight. No cell was tested for whether bonds still join the silica to the hafnia.", "check_against_measurements": "At this dose the method failed its check. With La, Al and Y, mean shifts from the blank were 0.37 V off, where predicting no shift gives 0.29, though the three came out in the measured order. From the stack with no layer, which wasn't the check's zero, they were 0.20 V off. The measured values were interpolated or scaled from other doses, and the other elements and quantities are unchecked at this one. Measured with Y alone, in other stacks: −0.14 V for 0.1 nm of its oxide, and −0.22 V for 0.7 nm (Zheng et al., IEEE Transactions on Electron Devices, 2022).", "limits": "There is no silicon channel, gate metal or fixed charge, and the layer was put at the interface by hand. The potentials have no explicit long-range electrostatics. PET-MAD's energies favour large dipoles more than r²SCAN's do, so it probably exaggerates differences between layers. The slab's free faces can set its gap. The melt's height is fixed by an assumed volume for each oxide, which the added thickness mostly repeats.", "note": "This is one small glass. Its step scatters from glass to glass by 0.6 to 1.2 V, depending on the layer, so only the mean of many is a prediction. A state's shares are as the DFT code divides it among the atoms, and another division would give other shares.", "zero_of_the_shifts": "The blank only adds HfO₂ to HfO₂, which should shift nothing, yet its vacuum step lies 0.41 ± 0.05 V from that of the stack with no layer, for an unknown cause. So the zero of these shifts is unsure by about that much, and those from the blank were mostly more negative than the measured ones.", "threshold_shift_of_all_cells_V": {"mean": -0.667, "standard_error": 0.079, "cells": 128, "mean_from_the_stack_with_no_layer": -0.257}, "r2SCAN": {"vacuum_step_hafnia_less_silica_eV": -1.246, "slab_gap_eV": 4.027, "highest_filled_state_shares": {"O": 0.94, "Si": 0.01, "Hf": 0.01, "Y": 0.04}, "lowest_empty_state_shares": {"O": 0.4, "Si": 0.0, "Hf": 0.6, "Y": 0.0}, "threshold_shift_V": -0.594, "largest_force_left_eV_per_angstrom": 0.468, "dopants": {"Y": {"effective_coordination_number": 5.58, "oxygen_bond_angstrom": 2.289, "share_of_its_oxygens_on_Si": 0.52, "share_of_its_oxygens_on_Hf": 0.45}}, "Si_O_Si_bridges": 38, "oxygens_on_one_Si": 20, "O_O_bonds": 0}, "structure_from_the_learned_potentials": {"cell_angstrom": [10.5, 10.5, 31.0], "elements": "O O O O O Si Si O O O O O O O Si O O Si O O O Si Si Si Si O O Si O O O Si O Si O O O O O O O Si O O O Si O Si O O Si Si O O Si O Si O O Si Si O O O Si O Si O O Si O Si O O O O Hf Hf O Hf Hf O O O O O O O O Hf O O Hf Hf O Hf O Hf Hf O O O Hf O Hf Hf O Hf O Hf O O O O Hf O Hf Hf O Hf O Hf O Hf O O O O O O O O O O O O O O O Hf Hf Hf O O O O O O Y Y Y Y O Y O O O Y O O O Y O O Y O Y O Y O Y O O Y", "tags": "000100001100000111100001011101001111100100100110101111101101001110011110211212212211111222212122211111211222112122121222111211122212112221212112111111111111111111111111111111", "positions_angstrom": [[8.595, 2.858, 5.428], [7.49, 2.323, 7.738], [4.572, 2.184, 8.022], [10.099, 9.784, 17.566], [8.938, 7.068, 8.679], [7.246, 3.088, 6.329], [4.482, 1.883, 6.433], [7.182, 4.684, 6.611], [3.064, 1.197, 15.784], [4.523, 0.281, 9.965], [0.291, 10.341, 8.092], [3.583, 8.041, 5.976], [9.866, 8.601, 6.386], [5.073, 6.066, 6.54], [10.054, 2.414, 6.03], [8.149, 6.201, 13.447], [9.295, 5.66, 11.144], [4.155, 1.887, 9.569], [2.622, 2.014, 10.076], [5.875, 2.416, 5.749], [7.478, 7.368, 6.578], [3.532, 6.531, 6.58], [8.811, 2.454, 8.66], [9.51, 9.956, 16.014], [6.568, 6.095, 7.115], [8.928, 4.081, 9.214], [2.474, 9.29, 10.656], [7.221, 8.884, 12.129], [2.935, 6.519, 8.101], [3.211, 4.997, 10.319], [10.207, 0.818, 5.692], [3.209, 9.513, 6.564], [4.785, 8.098, 9.909], [4.578, 7.957, 13.907], [8.488, 9.154, 13.069], [5.604, 5.67, 10.989], [8.981, 1.175, 9.617], [2.65, 5.409, 5.766], [6.499, 6.269, 8.736], [5.034, 3.006, 10.388], [4.184, 0.282, 6.188], [2.167, 3.931, 6.307], [0.752, 5.69, 9.413], [8.343, 9.506, 8.205], [10.048, 2.59, 7.64], [6.004, 6.984, 10.12], [3.227, 1.531, 12.628], [9.527, 10.202, 9.102], [7.175, 7.82, 10.886], [0.786, 3.398, 5.604], [4.574, 4.422, 11.104], [1.995, 1.975, 11.649], [10.156, 9.399, 10.351], [4.209, 4.136, 12.625], [9.599, 5.603, 9.536], [2.064, 4.099, 7.942], [3.729, 9.32, 9.655], [0.047, 5.463, 13.525], [1.741, 9.798, 5.968], [9.144, 5.12, 12.694], [8.673, 8.107, 7.41], [3.147, 9.31, 8.166], [0.846, 8.52, 12.513], [10.445, 3.353, 17.556], [0.977, 9.577, 11.343], [3.262, 2.797, 5.903], [2.335, 5.307, 9.012], [3.678, 9.35, 13.843], [5.87, 8.514, 13.02], [3.47, 1.074, 17.348], [0.949, 0.691, 11.682], [0.245, 10.005, 6.502], [3.901, 2.763, 25.506], [5.017, 2.744, 21.913], [2.522, 4.357, 15.176], [1.459, 2.762, 25.566], [9.186, 0.952, 21.391], [2.608, 4.512, 25.14], [9.109, 8.011, 23.552], [8.767, 4.439, 18.036], [0.02, 6.261, 24.042], [9.149, 9.767, 25.502], [5.054, 6.062, 21.735], [0.263, 9.833, 14.991], [5.335, 4.144, 15.544], [5.076, 9.869, 21.913], [7.898, 9.604, 21.487], [9.149, 2.766, 25.504], [6.707, 2.764, 25.559], [2.607, 1.012, 25.139], [6.388, 1.014, 23.741], [7.796, 6.282, 18.491], [7.854, 4.513, 25.133], [3.754, 4.391, 21.406], [1.459, 9.76, 25.565], [0.022, 2.763, 24.036], [9.111, 1.02, 23.548], [8.943, 7.912, 17.952], [6.392, 9.888, 20.266], [7.267, 9.092, 18.492], [5.147, 6.269, 18.091], [5.387, 8.082, 19.937], [2.608, 8.01, 25.142], [10.369, 9.782, 21.88], [3.771, 1.053, 21.413], [5.27, 6.264, 24.032], [6.384, 4.514, 23.742], [7.855, 8.013, 25.134], [3.798, 6.776, 13.217], [6.171, 2.633, 19.409], [3.861, 1.014, 23.554], [10.376, 6.354, 17.802], [6.708, 6.264, 25.557], [3.901, 9.766, 25.511], [9.007, 4.694, 21.455], [3.859, 8.018, 23.555], [1.149, 6.24, 19.482], [7.858, 1.014, 25.131], [1.136, 1.013, 23.75], [0.023, 9.761, 24.035], [10.313, 6.287, 21.895], [6.192, 6.04, 19.911], [10.065, 8.077, 19.704], [5.27, 2.763, 24.033], [2.095, 4.743, 18.424], [2.231, 7.886, 19.301], [9.796, 2.823, 21.946], [1.134, 4.514, 23.754], [1.461, 6.261, 25.572], [3.904, 6.264, 25.508], [7.518, 1.303, 20.267], [6.709, 9.764, 25.56], [7.808, 6.549, 21.208], [2.443, 5.873, 21.055], [9.106, 4.52, 23.549], [3.857, 4.518, 23.552], [9.149, 6.263, 25.513], [8.818, 4.93, 16.112], [1.136, 8.008, 23.753], [9.163, 8.015, 21.51], [5.27, 9.765, 24.036], [1.059, 2.852, 19.131], [7.432, 4.184, 20.272], [6.386, 8.015, 23.743], [4.518, 2.29, 17.75], [4.936, 7.775, 15.477], [5.038, 0.881, 19.822], [8.531, 0.602, 15.475], [7.219, 4.662, 14.738], [5.334, 8.319, 17.516], [3.566, 7.994, 21.215], [0.662, 5.189, 16.027], [7.244, 3.177, 17.871], [4.045, 2.734, 14.429], [2.131, 1.286, 18.32], [1.438, 3.387, 12.104], [2.571, 10.054, 20.975], [9.974, 7.766, 13.991], [3.758, 9.932, 17.466], [10.486, 1.281, 19.888], [6.908, 10.431, 11.696], [1.107, 9.87, 19.364], [2.567, 2.761, 20.793], [5.938, 1.541, 13.767], [4.133, 4.542, 17.298], [8.785, 8.414, 15.978], [2.266, 5.267, 13.107], [1.3, 7.225, 15.331], [4.856, 0.162, 12.484], [4.915, 4.296, 19.68], [2.268, 9.251, 15.45], [10.213, 4.516, 19.84], [8.492, 3.645, 13.092], [8.007, 1.077, 13.427]]}, "structure_after_r2SCAN": {"cell_angstrom": [10.5, 10.5, 31.0], "elements": "O O O O O Si Si O O O O O O O Si O O Si O O O Si Si Si Si O O Si O O O Si O Si O O O O O O O Si O O O Si O Si O O Si Si O O Si O Si O O Si Si O O O Si O Si O O Si O Si O O O O Hf Hf O Hf Hf O O O O O O O O Hf O O Hf Hf O Hf O Hf Hf O O O Hf O Hf Hf O Hf O Hf O O O O Hf O Hf Hf O Hf O Hf O Hf O O O O O O O O O O O O O O O Hf Hf Hf O O O O O O Y Y Y Y O Y O O O Y O O O Y O O Y O Y O Y O Y O O Y", "tags": "000100001100000111100001011101001111100100100110101111101101001110011110211212212211111222212122211111211222112122121222111211122212112221212112111111111111111111111111111111", "positions_angstrom": [[8.595, 2.858, 5.428], [7.49, 2.323, 7.738], [4.572, 2.184, 8.022], [9.251, 9.747, 17.347], [8.938, 7.068, 8.679], [7.246, 3.088, 6.329], [4.482, 1.883, 6.433], [7.182, 4.684, 6.611], [2.364, 0.935, 15.162], [4.411, 0.305, 9.968], [0.291, 10.341, 8.092], [3.583, 8.041, 5.976], [9.866, 8.601, 6.386], [5.073, 6.066, 6.54], [10.054, 2.414, 6.03], [7.846, 6.061, 13.172], [9.261, 5.76, 11.048], [4.065, 1.914, 9.54], [2.514, 2.065, 9.961], [5.875, 2.416, 5.749], [7.478, 7.368, 6.578], [3.532, 6.531, 6.58], [8.811, 2.454, 8.66], [8.987, 9.89, 15.734], [6.568, 6.095, 7.115], [8.928, 4.082, 9.196], [2.327, 9.276, 10.572], [7.157, 8.982, 11.956], [2.935, 6.519, 8.101], [3.178, 5.0, 10.326], [10.207, 0.818, 5.692], [3.209, 9.513, 6.564], [4.691, 8.084, 9.92], [4.381, 8.148, 13.499], [8.488, 9.166, 12.798], [5.586, 5.658, 10.956], [8.989, 1.178, 9.619], [2.65, 5.409, 5.766], [6.499, 6.269, 8.736], [4.929, 3.0, 10.426], [4.184, 0.282, 6.188], [2.167, 3.931, 6.307], [0.749, 5.705, 9.374], [8.343, 9.506, 8.205], [10.048, 2.59, 7.64], [5.939, 6.989, 10.087], [3.19, 1.702, 12.472], [9.527, 10.202, 9.102], [7.104, 7.887, 10.76], [0.786, 3.398, 5.604], [4.512, 4.449, 11.134], [1.916, 2.079, 11.544], [10.123, 9.41, 10.377], [4.238, 4.248, 12.689], [9.595, 5.619, 9.469], [2.064, 4.099, 7.942], [3.648, 9.317, 9.673], [-0.227, 5.354, 13.397], [1.741, 9.798, 5.968], [8.932, 5.059, 12.492], [8.673, 8.107, 7.41], [3.147, 9.31, 8.166], [0.852, 8.707, 12.65], [9.736, 3.268, 17.114], [0.929, 9.654, 11.361], [3.262, 2.797, 5.903], [2.335, 5.307, 9.012], [3.552, 9.542, 13.248], [5.834, 8.647, 12.893], [2.616, 0.992, 16.765], [0.891, 0.775, 11.65], [0.245, 10.005, 6.502], [3.157, 2.747, 25.058], [4.3, 2.725, 21.458], [2.162, 4.269, 15.05], [0.715, 2.746, 25.119], [8.551, 0.911, 20.952], [1.864, 4.496, 24.693], [8.365, 7.995, 23.104], [8.037, 4.41, 17.469], [-0.724, 6.245, 23.594], [8.405, 9.751, 25.055], [4.3, 6.048, 21.312], [-0.131, 9.599, 14.974], [4.927, 4.243, 15.421], [4.361, 9.899, 21.472], [7.221, 9.565, 21.008], [8.405, 2.75, 25.057], [5.963, 2.748, 25.112], [1.863, 0.995, 24.692], [5.644, 0.998, 23.294], [7.055, 6.187, 18.057], [7.11, 4.497, 24.686], [3.007, 4.378, 20.962], [0.715, 9.744, 25.118], [-0.722, 2.747, 23.589], [8.367, 1.004, 23.101], [8.176, 7.849, 17.552], [5.691, 9.899, 19.855], [6.494, 9.036, 18.087], [4.374, 6.345, 17.777], [4.668, 8.096, 19.6], [1.864, 7.994, 24.695], [9.68, 9.737, 21.465], [3.046, 1.03, 20.945], [4.526, 6.248, 23.584], [5.64, 4.498, 23.295], [7.111, 7.997, 24.687], [3.633, 6.936, 12.816], [5.535, 2.656, 19.204], [3.117, 0.998, 23.107], [9.607, 6.281, 17.272], [5.964, 6.248, 25.11], [3.157, 9.75, 25.064], [8.304, 4.676, 21.018], [3.115, 8.002, 23.108], [0.387, 6.232, 19.024], [7.114, 0.998, 24.684], [0.392, 0.997, 23.303], [-0.721, 9.745, 23.588], [9.604, 6.259, 21.459], [5.471, 6.051, 19.519], [9.389, 7.954, 19.248], [4.526, 2.747, 23.586], [1.324, 4.718, 17.958], [1.545, 7.821, 18.846], [9.136, 2.809, 21.495], [0.39, 4.498, 23.307], [0.717, 6.245, 25.125], [3.16, 6.248, 25.061], [6.84, 1.291, 19.942], [5.965, 9.748, 25.112], [7.113, 6.576, 20.733], [1.689, 5.828, 20.575], [8.362, 4.503, 23.102], [3.113, 4.502, 23.105], [8.405, 6.247, 25.066], [8.11, 4.667, 15.557], [0.392, 7.992, 23.306], [8.491, 8.0, 21.057], [4.526, 9.748, 23.589], [0.316, 2.834, 18.718], [6.609, 4.194, 20.108], [5.642, 7.999, 23.296], [3.689, 2.216, 16.927], [4.338, 8.056, 15.117], [4.331, 0.922, 19.343], [8.243, 0.654, 15.107], [6.527, 4.402, 14.045], [4.495, 8.359, 17.221], [2.811, 7.966, 20.783], [0.114, 4.949, 15.726], [6.546, 3.134, 17.631], [3.715, 2.69, 14.46], [1.333, 1.344, 17.742], [1.349, 3.484, 11.998], [1.871, 10.04, 20.464], [9.642, 7.662, 13.82], [2.831, 9.879, 17.116], [9.846, 1.21, 19.463], [6.9, 10.547, 11.527], [0.537, 9.837, 18.729], [1.86, 2.738, 20.322], [5.986, 1.982, 13.559], [3.476, 4.569, 16.98], [8.194, 8.385, 15.584], [2.095, 5.388, 13.125], [1.065, 6.982, 14.905], [4.923, 0.475, 12.365], [4.174, 4.275, 19.24], [1.92, 9.114, 14.699], [9.452, 4.489, 19.371], [8.356, 3.54, 12.638], [8.054, 1.266, 13.103]]}, "run_times": ["melt and quench of 2 cells with the learned potential PET-MAD, 64 runs (174 atoms): 2,222 to 5,512 s each on 4 vCPUs (AMD EPYC, Intel Xeon).", "r²SCAN relaxation, 128 runs (174 atoms): 111 to 937 s each on 16 vCPUs (AMD EPYC, Intel Xeon).", "HSE06 single point, 4 runs (174 atoms): 446 to 554 s each on 16 vCPUs (AMD EPYC)."]}